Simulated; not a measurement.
{"formula": "CeAgCl5", "space_group": "C2/c", "property": "effective masses", "method": {"name": "r²SCAN+rVV10 without spin–orbit coupling or phonons, as the bare bands' conductivity masses, averaged over each edge's carriers at 300 K", "program": "The DFT code and BoltzTraP2 26.3.1"}, "notes": ["A carrier's mass is the harmonic mean over directions.", "The distance to the next band is the least at one k-point, among the states within 0.1 eV of the edge.", "Values are capped at 50 mₑ. A heavier mass is only rough, and the interpolation's noise can make it far too light.", "Coordinates of k are in the reciprocal axes of the conventional cell.", "The remaining notes are on the crystal's structure and ground state.", "r²SCAN+rVV10 puts Cu's and Ag's filled d levels too high, so such a compound's gap is typically 1 to 2 eV too narrow, and can close."], "caution": "Some of these results are doubtful; see the notes after them.", "structure": {"cell": {"a": 6.673, "b": 12.624, "c": 9.635, "beta": 107.26}, "sites": [["Ag", "4e", 0, 0.0082, 0.25], ["Ce", "4c", 0.25, 0.25, 0], ["Cl", "4e", 0, 0.6619, 0.25], ["Cl", "8f", 0.0636, 0.1414, 0.4645], ["Cl", "8f", 0.1583, 0.4077, 0.1418]], "relaxed_in": "r²SCAN+rVV10", "starting_structure": "a calculated one from the Alexandria database"}, "values": {"electron_mass_mₑ": "over 50", "electron_masses_by_direction_mₑ": {"along [101]": "over 50", "along b": "over 50", "at 22° from a": "over 50"}, "electron_density_of_states_mass_mₑ": "over 50", "conduction_bottom_at": "Γ", "distance_to_the_next_conduction_band_eV": 0.0, "hole_mass_mₑ": 6.0, "hole_masses_by_direction_mₑ": {"at 14° from c": 3.1, "along b": 9.7, "at 14° from the normal to the bc plane": 13}, "hole_density_of_states_mass_mₑ": 6.8, "effective_density_of_valence_states_at_300_K_per_cm3": 4.5e+20, "valence_top_at": "zone-boundary point k = (0, 1, 0)", "distance_to_the_next_valence_band_eV": 0.04}, "ground_state": {"method": "r²SCAN+rVV10", "program": "dft", "energy_above_hull_meV_per_atom": 47, "magnetic_order": "none"}, "notes_on_the_results": {"notes": ["The conduction band comes within 0.02 eV of its bottom at the zone-boundary point k = (0, 1, 0) too.", "Electrons, whose edge lies at Γ: 190 mₑ along [101], 3000 along b and 3600 at 22° from a, with a harmonic mean of 520. Their band comes within 0.02 eV of that edge at the zone-boundary point k = (0, 1, 0), where the gap counts as direct. Their density-of-states mass, with all bands and valleys, is 51 mₑ. At the edge's own wavevector, the next band lies 0.01 eV higher. Among the states within 0.1 eV of the edge, that vertical distance falls to zero.", "With spin–orbit coupling the conduction bottom is at the zone-boundary point k = (0.5, 0.5, −0.5), so the electrons' masses may differ from these.", "The gap of these bands, 0.94 eV, is well under HSE06's with spin–orbit coupling, 1.95, so their edges may be other states than the real ones, or have other shapes.", "The conduction band may be cerium's 4f, which r²SCAN misplaces."], "on_the_method": {"known_error": "We have no test on bands as narrow as its electrons' and holes', whose masses depend strongly on the functional, and whose real carriers often hop as small polarons."}}, "run_times": {"this_property": ["r²SCAN+rVV10 single point with band energies, 6 runs (14 atoms, 80 k-points): from 8 s (bands at 55 k-points) to 26 s (bands at 320 k-points) on 16 vCPUs, summing to 95 s.", "BoltzTraP2, band interpolation and Boltzmann transport (14 atoms, 19 bands, 248 irreducible k-points): 10 s on 4 vCPUs (AMD EPYC).", "Together these used 26 vCPU-minutes."]}}